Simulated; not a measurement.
{"formula": "PaHCl", "space_group": "R-3m", "property": "one free layer's structure and bands, and the energy to peel it off the crystal", "method": {"name": "r²SCAN+rVV10", "program": "dft", "known_error": "Layers with moments or a Hubbard U are all but untested against measurement, and in our tests of r²SCAN+rVV10 on others its exfoliation energies lay within the wide scatter of measurements for three crystals and 35% under the one measurement for a fourth, and of gapless layers only graphene has been compared, whose work function it put 0.3 eV too low."}, "notes": ["The layer's values leave out spin–orbit coupling.", "The free layer keeps the order of spins that it has within the crystal, and no other was tried.", "Without a Hubbard U, r²SCAN can turn an insulating oxide or halide with moments into a metal, so the real layer may have a gap.", "With f moments and little or no gap, the free layer can settle with other f orbitals filled than the crystal has, which isn't checked directly, and which probably made an exfoliation energy about 75% too large in one test.", "The shortest contact between the crystal's layers is Cl–Cl.", "The layer was relaxed with about 14 Å of vacuum between its images, keeping its symmetry, and wasn't tested for distortions or unstable vibrations. Its cell is converged to about 0.3% by its stress, with any steps made between relaxations in fixed cells.", "The space group and the ground state are the bulk crystal's, as are the sizes of the errors in the later notes, though their warnings about the method hold for the layer too.", "The remaining notes are on the crystal's structure and ground state.", "Few compounds of Pa have been made, so a missing competing phase is likelier than usual.", "A partly filled 5f shell has several states in r²SCAN, and a calculation can end in one that is up to 0.1 eV per atom above the lowest, with another gap and another ranking of the magnetic orders. In our tests, r²SCAN's volumes for metals with moments on uranium, plutonium or americium ran from 6% too small to 15% too large.", "The ground state's moments on protactinium are the spins alone, without the orbital moments that spin–orbit coupling brings. The real moments on protactinium, and their order, may be quite different, and in many such metals they vanish.", "DFT can miss strong correlation in the 5f bands of protactinium, so the real states at the Fermi level may be quite different.", "Without a U, r²SCAN+rVV10 can turn an insulating oxide or halide with moments into a metal.", "r²SCAN+rVV10 can give a metal moments that are too large, or that the real one lacks, and can choose the wrong order."], "caution": "Some of these results are doubtful; see the notes after them.", "values": {"exfoliation_energy_meV_per_Å2": 18.8, "exfoliation_energy_meV_per_atom": 32, "exfoliation_energy_from_a_better_stacking_meV_per_Å2": 19.1, "layer_band_gap_eV": 0.0, "layer_states_at_fermi_level_per_eV_per_atom": 0.64, "layer_work_function_eV": 4.77, "layer_magnetic_order": "ferromagnetic", "layer_net_moment_μB_per_formula_unit": 0.94, "layer_thickness_between_outermost_nuclei_Å": 7.47, "layer_strain_when_freed_percent": 0.0, "layer_spacing_in_the_crystal_Å": 10.49, "shortest_contact_between_layers_Å": 3.61}, "structure": {"free_layer": {"layer_group_in_its_standard_setting": "p-3m1", "cell": {"a": 3.41, "b": 3.41, "gamma": 120.0}, "columns": ["element", "x", "y", "height_Å", "moment_within_its_sphere_μB"], "atoms": [["Pa", 0.3333, 0.6667, -1.716, 0.54], ["Pa", 0.6667, 0.3333, 1.716, 0.54], ["H", 0.6667, 0.3333, -0.565, 0.02], ["H", 0.3333, 0.6667, 0.565, 0.02], ["Cl", 0.0, 0.0, -3.734, 0.01], ["Cl", 0.0, 0.0, 3.734, 0.01]], "relaxed_in": "r²SCAN+rVV10"}, "bulk_crystal": {"cell": {"a": 3.41, "c": 31.467}, "sites": [["Pa", "6c", 0, 0, 0.2212], ["H", "6c", 0, 0, 0.1487], ["Cl", "6c", 0, 0, 0.3815]], "relaxed_in": "r²SCAN+rVV10", "starting_structure": "a calculated one from the Alexandria database"}}, "ground_state": {"method": "r²SCAN+rVV10", "program": "dft", "energy_above_hull_meV_per_atom": 73, "magnetic_order": "ferromagnetic", "kind_of_order_is_decided_in_this_method": false}, "notes_on_the_results": {"notes": ["By an estimate from runs of rigid layers, whose atoms were then relaxed, the crystal would gain 0.3 meV/Å² by sliding its layers to another stacking.", "The remaining notes are on the crystal's structure and ground state.", "The magnetic order is undecided, since the lowest states are too close to rank with confidence."]}, "run_times": {"this_property": ["r²SCAN+rVV10 single point, 4 runs (6 atoms, 1,792 k-points, spin-polarised): 41 s to 1.9 min each on 16 vCPUs (Intel Xeon), summing to 4.3 min.", "r²SCAN+rVV10 single point, 2 runs (6 atoms, 256 k-points, spin-polarised, cell with vacuum): 34 to 67 s each on 4 vCPUs (Intel Xeon).", "r²SCAN+rVV10 relaxation in a fixed cell, 4 runs (6 atoms, spin-polarised): from 12 s (256 k-points, cell with vacuum, 4 steps) to 61 s (1,792 k-points, 5 steps) on 16 vCPUs (Intel Xeon), summing to 2.1 min.", "r²SCAN+rVV10 single point with band energies (6 atoms, 256 k-points, bands at 141 k-points, spin-polarised, cell with vacuum): 26 s on 16 vCPUs (Intel Xeon).", "Together these used 1.9 vCPU-hours."]}}